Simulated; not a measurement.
{"title": "A matched pair for the selective deposition of Ru: Ru(tmm)(CO)₃, with thiophene as the inhibitor, on Ru(0001) and on SiOCH", "precursor": "Ru(tmm)(CO)₃ [tricarbonyl(trimethylenemethane)ruthenium]", "inhibitor": "thiophene", "series": ["Selective deposition: Ru(tmm)(CO)₃ [tricarbonyl(trimethylenemethane)ruthenium], after each inhibitor, on two surfaces. The first is bare Ru(0001), and the second is methylated amorphous SiO₂ (a model of SiOCH), with 2.8 Si–CH₃ and 1.4 OH per nm²"], "method": "Plane-wave PAW DFT, on periodic slabs. Learned potentials quenched any glass and proposed the poses and paths, and r²SCAN+rVV10 refined the lowest, so it gives the structures, bond lengths and charges. The other functionals' energies are single points on those structures, with hybrids only where the slab has a gap. A lower pose or path may exist, and only a few sorts of first reaction were searched. On a layer those were up to three sorts at what is left of the surface, and one attack on the inhibitor.", "known_errors": "Such calculations failed our test of whether they predict a measured selectivity. A kinetic rule, which we fixed beforehand, turned their energies into a call of growth on one surface, on the other, or with no selectivity. It was right for 22 of 50 published cases (44%), where always saying “no selectivity” is right for 25. Of the 25 selective cases it got 6 and had 3 backwards, and it called 9 of the other 25 selective. Where all the functionals agreed it was right for 19 of 38. On 24 further cases it got 11, as does that same guess. This tests the slabs, the energies and that rule together, and says nothing of any one energy's accuracy. The simpler comparisons of rates that are given here weren't tested themselves, and neither they nor the methods' agreement should be read as a forecast of whether or where a film grows. Each surface is one small, ideal patch, which is taken to stay as it is. A rate is that of the most reactive site that was found, however scarce, so a face with few such sites can seem as reactive as one with many. Steps, grain boundaries, dirt, later reactions, the precursor's decomposition in the gas and the growth of nuclei are left out, so a ratio of first steps' rates isn't a film's selectivity. This method's transition states missed our check against measurements: r²SCAN+rVV10 put 18 of 19, mostly of small molecules on silicon and metals, lower against the gas than experiments do, and was off by 0.38 eV on average (76% of their mean size, or 3.7 decades in a rate at 250 °C), and rev-vdW-DF2 by 0.30 eV (59%). A second check judged r²SCAN+rVV10's mean errors by pass marks that we fixed beforehand. Its measurements are mostly of small molecules, and its desorptions mostly of weakly bound ones, near 200 K. The 55 free-energy barriers to desorption from metals were 22% off, mostly too high, which passes, but is no better than guessing one value for all (rev-vdW-DF2 was 30% off, mostly too low, and misses). Without Au and Ag r²SCAN+rVV10's error is 32%, which would miss. The 31 on bare oxides and graphite were 18% off, which passes (rev-vdW-DF2 was 29% off, and misses). The 20 prefactors of desorption were 1.5 decades off, mostly too high, which only just passes, but is no better than guessing one value for all. The 16 free-energy barriers to a first reaction on metals were 26% off, mostly too low, which misses (rev-vdW-DF2 was 26% off, mostly too low, and misses). The 14 free-energy barriers to a layer's decomposition on metals were 51% off, mostly too high, which misses, and is no better than guessing one value for all (rev-vdW-DF2 was 50% off, and misses). The worst was four times too high, in a perfect layer that left its fragments no free site, and 3 more layers gave no value. The 10 chances that a precursor reacts at a collision were 4.2 decades off, too high in 8, which misses, and is no better than guessing one value for all (rev-vdW-DF2 was 4.0 decades off, too high in 8, and misses). About half of those references are our estimates from the dose that saturates a face, whereas the calculation is for its best site. The 12 chances that H₂ or CH₄ reacts at a collision with a metal were 1.6 decades off, too high in 12, which passes (rev-vdW-DF2 was 1.0 decades off, too high in 10, and passes). The 43 full layers' densities were 27% off, which misses. On metals the outcome was right for 42 of 43 molecules that react on heating, and 18 of 27 that leave whole, which misses. Another 5 of its slowest cases hadn't ended. No rate was checked for a precursor of Mo, Ru or Hf, on a native oxide, or for any precursor on a layer. The SiOCH slab may not be in its lowest form. ", "definitions": "Energies are electronic ones, in eV, with no zero-point term. A binding energy, a top and a reaction energy count from the surface and the molecule apart, and are negative where they lie lower. A reaction's top is its highest saddle, or what stands in for one, and its products may lie higher still. Its barrier is that top above the whole molecule's bound state, as it's given. No barrier was searched between that state and the gas or a path's start, so the desorption barrier is taken as the binding's size. A reaction's values are those of the site where its path was followed, and its product may lie lower at another. A table of the fastest reaction's rates takes each method's own fastest at each temperature. But on a layer each reaction's way in from the gas was followed too, and gives the top where it's the harder step. A star marks what is bound to the surface, and ·H a molecule or ligand that has taken up a hydrogen.", "rates": {"about": "Rates are by transition-state theory, from each named method's energies on r²SCAN+rVV10's structures, with a value for each temperature. The spread is the range of the methods' logarithms. rev-vdW-DF2 and optB88-vdW are close kin, so their agreement shows little. Gases are ideal, with their translation, rigid rotation, symmetry number and spin. Calculated vibrations are r²SCAN+rVV10's harmonic ones, of the whole molecule and of the surface's light atoms that it engages. A small imaginary one counts as real, and any under 50 cm⁻¹ is raised to that. Estimated vibrations come from a rule of ours, which turns a gas's rigid motions into soft vibrations and is fitted to calculated ones, so their prefactors are only typical ones. On 919 calculated states, most of them outside that fit, it misses the free energy's thermal part by 12% on average (about 13-fold in a rate at 280 °C), and by far more with bulky ligands, so it's shifted to match a like calculated state where there is one. For a bulky precursor that is bonded or reacting on an insulator's layer, that shift instead comes from fits of ours to how tightly its structure is held, made on about 4,000 calculated states. With each face left out in turn, they miss those states' thermal part by 5% on average (about threefold in a rate at 250 °C). They're less sure in the most crowded states, and at a top that is no saddle. On a conductor's layer the same fits are used, and are less sure, since they were made on insulators. They're corrected there by half of their mean miss on the clean face, for that precursor or else for others. Every site is taken to cover 0.2 nm², to match the calculated one, to ignore its neighbours and to trap each molecule that strikes it while it's empty. Desorption follows from that by detailed balance. “At once” marks a constant over kT/h, about 10¹³ s⁻¹, where this theory fails and no spread is given. A reaction's rate is how fast an unreacted site is converted for good, if that were its only reaction. A product can fall back until its by-product leaves, or until a further step uses it up, which is assumed to take a second. Only the time that a site spends unreacted is counted, unless a reaction's note says otherwise, so a rate can exceed that step's. An H atom that splits off an arriving molecule on a metal is assumed not to return. The rate includes the wait for a molecule, so it can't exceed the collisions, and methods that all reach that limit may still differ on the barrier. Tunnelling, other conformers and a weakly bound molecule's free gliding are left out, so the spread isn't the whole error. These are single steps on an ideal face, and not rates of growth.", "celsius": [150, 250, 350], "pressures_Pa": {"precursor": 10, "inhibitor": 100}}, "surfaces": {"Ru(0001)": {"is": "bare Ru(0001)", "work_function_eV": {"r²SCAN+rVV10": 5.15}}, "SiOCH": {"is": "methylated amorphous SiO₂ (a model of SiOCH), with 2.8 Si–CH₃ and 1.4 OH per nm²", "note": "This is one patch of 1.5 nm² of one glass, whose sites differ from each other and from other patches'. It has strained small rings, and hollows about 5 Å deep. Its methyls are all on top, where a real low-k film also has them inside, and often pores.", "slab's_band_edges_from_the_vacuum_eV": {"r²SCAN+rVV10": {"highest_filled": -7.73, "lowest_empty": -1.43}, "HSE06-D3(BJ)": {"highest_filled": -8.57, "lowest_empty": -1.24}}}}, "precursor_on_the_clean_surfaces": {"Ru(0001)": {"doubts": ["Some of these results are doubtful; see the notes after them."], "whole_molecule": {"held_by": "10 bonds between its C and the face's Ru, 3 bonds between its Ru and the face's Ru and 1 bond between its O and the face's Ru", "shortest_distances_Å": {"its C to the face's Ru": 2.0, "its Ru to the face's Ru": 2.66, "its O to the face's Ru": 2.19}, "its_most_stretched_bond": "Ru–C, by 61%", "bader_charge_of_the_bound_molecule_e": -1.39, "binding_energy_eV": {"r²SCAN+rVV10": -4.17, "rev-vdW-DF2": -3.54, "optB88-vdW": -3.2, "spread": "0.97 eV (23%)"}, "vibrations": "calculated", "desorption": {"log10_prefactor_per_second_at_250_C": 18.9, "log10_rate_constant_per_second": {"r²SCAN+rVV10": [-32.3, -22.5, -15.8], "rev-vdW-DF2": [-24.7, -16.3, -10.7], "optB88-vdW": [-20.7, -13.1, -8.0], "spread": [11.6, 9.4, 7.8]}}}, "fastest_reaction_by_r²SCAN+rVV10_at_250_C": {"equation": "Ru(tmm)(CO)₃ → C₇H₅O₃Ru* + H*, by C–H scission", "doubts": ["Its top is the highest structure on the lowest way through all that DFT's search calculated, and may be no true saddle.", "Some of these results are doubtful; see the notes after them."], "sort": "scission of one of its C–H bonds", "lengths_at_its_top_Å": {"C–H, parting": 1.57}, "bader_charge_of_the_gas's_atoms_at_its_end_e": -1.74, "reaction_energy_eV": {"r²SCAN+rVV10": -4.55, "rev-vdW-DF2": -3.88, "optB88-vdW": -3.49, "spread": "1.06 eV (23%)"}, "vibrations": "calculated", "log10_prefactor_per_second_at_250_C": 13.1, "notes_on_the_results": {"doubts": ["An approximate top stands in for its transition state, so its rate is rough."]}}, "other_reactions": [{"equation": "Ru(tmm)(CO)₃ → Ru(tmm)(CO)₂* + CO*", "doubts": ["Some of these results are doubtful; see the notes after them."], "r²SCAN+rVV10": {"reaction_energy_eV": -4.26}, "notes_on_the_results": {"doubts": ["At 250 °C its product mostly falls back.", "Its top has no imaginary vibration among the atoms that were moved, so it's very flat, or needs more of the face to move.", "Its reaction energy is that of a lower form of the product, to which no way was calculated."]}}], "notes_on_the_results": {"doubts": ["The bound molecule has a bond far longer than in the gas (Ru–C, by 61%), so it's only loosely called whole. Its binding, and the barriers that count from it, are those of a molecule that has already opened or partly come apart."]}}, "SiOCH": {"cell": "1.45 nm², 109 atoms before the gas, 1×1 k-points and 540 eV", "whole_molecule": {"held_by": "1 hydrogen bond between its O and the face's H", "shortest_distances_Å": {"its O to the face's H": 2.1}, "bader_charge_of_the_bound_molecule_e": 0.0, "binding_energy_eV": {"r²SCAN+rVV10": -0.62, "rev-vdW-DF2": -0.55, "optB88-vdW": -0.78, "HSE06-D3(BJ)": -0.7, "ωB97M-V": -0.64, "spread": "0.23 eV (37%)"}, "vibrations": "calculated", "desorption": {"log10_prefactor_per_second_at_250_C": 17.4, "log10_rate_constant_per_second": {"r²SCAN+rVV10": [11.4, 12.6, "at once"], "rev-vdW-DF2": [12.3, "at once", "at once"], "optB88-vdW": [9.5, 11.0, 12.0], "HSE06-D3(BJ)": [10.5, 11.8, 12.7], "ωB97M-V": [11.2, 12.4, "at once"], "spread": [2.8, null, null]}}}, "fastest_reaction_by_r²SCAN+rVV10_at_250_C": {"equation": "O–H* + Ru(tmm)(CO)₃ → O–Ru(CO)₃(tmm·H)*", "doubts": ["Some of these results are doubtful; see the notes after them."], "sort": "addition of the face's O–H to its tmm ligand and its Ru", "lengths_at_its_top_Å": {"O–H, parting": 0.99, "H–C, forming": 1.87, "Ru–O, forming": 2.7}, "bader_charge_of_the_gas's_atoms_at_its_end_e": 0.73, "reaction_energy_eV": {"r²SCAN+rVV10": -0.94, "rev-vdW-DF2": -0.77, "optB88-vdW": -1.09, "HSE06-D3(BJ)": -0.95, "ωB97M-V": -1.05, "spread": "0.32 eV (34%)"}, "vibrations": "calculated", "log10_prefactor_per_second_at_250_C": 13.0, "notes_on_the_results": {"doubts": ["By r²SCAN+rVV10 at 250 °C its product mostly falls back, so its rate rests on the assumed further step, and would be higher if that is quicker.", "Its saddle is very loose, or another motion's.", "Its reaction energy is that of a lower form of the product, to which no way was calculated."]}}, "other_reactions": [{"equation": "Ru(tmm)(CO)₃ → Ru(tmm)(CO)₂* + CO", "r²SCAN+rVV10": {"reaction_energy_with_the_by_product_in_the_gas_eV": 1.17}}]}}, "inhibitor_on_the_clean_surfaces": {"Ru(0001)": {"whole_molecule": {"held_by": "1 bond between its S and the face's Ru and 4 bonds between its C and the face's Ru", "shortest_distances_Å": {"its S to the face's Ru": 2.34, "its C to the face's Ru": 2.13}, "its_most_stretched_bond": "C–S, by 6%", "bader_charge_of_the_bound_molecule_e": -0.36, "binding_energy_eV": {"r²SCAN+rVV10": -2.95, "rev-vdW-DF2": -2.62, "optB88-vdW": -2.44, "spread": "0.51 eV (17%)"}, "vibrations": "calculated", "desorption": {"log10_prefactor_per_second_at_250_C": 18.3, "log10_rate_constant_per_second": {"r²SCAN+rVV10": [-16.3, -9.6, -5.2], "rev-vdW-DF2": [-12.4, -6.5, -2.5], "optB88-vdW": [-10.2, -4.7, -1.0], "spread": [6.1, 4.9, 4.2]}}}, "fastest_reaction_by_r²SCAN+rVV10_at_250_C": {"equation": "thiophene → C₄H₄S*, with its ring open", "sort": "scission of its C–S bond", "lengths_at_its_top_Å": {"C–S, parting": 1.97}, "bader_charge_of_the_gas's_atoms_at_its_end_e": -0.8, "reaction_energy_eV": {"r²SCAN+rVV10": -4.03, "rev-vdW-DF2": -3.63, "optB88-vdW": -3.39, "spread": "0.64 eV (16%)"}, "vibrations": "calculated", "log10_prefactor_per_second_at_250_C": 13.5}, "other_reactions": [{"equation": "thiophene → C₄H₃S* + H*, by C–H scission", "r²SCAN+rVV10": {"reaction_energy_eV": -2.74}}]}, "SiOCH": {"cell": "1.45 nm², 109 atoms before the gas, 1×1 k-points and 540 eV", "whole_molecule": {"held_by": "no bond or hydrogen bond, going by distances", "shortest_distances_Å": {"its C to the face's H": 2.64}, "bader_charge_of_the_bound_molecule_e": 0.03, "binding_energy_eV": {"r²SCAN+rVV10": -0.56, "rev-vdW-DF2": -0.51, "optB88-vdW": -0.72, "HSE06-D3(BJ)": -0.68, "ωB97M-V": -0.62, "spread": "0.21 eV (37%)"}, "vibrations": "calculated", "desorption": {"log10_prefactor_per_second_at_250_C": 15.8, "log10_rate_constant_per_second": {"r²SCAN+rVV10": [10.5, 11.6, 12.2], "rev-vdW-DF2": [11.0, 12.0, 12.6], "optB88-vdW": [8.5, 10.0, 10.9], "HSE06-D3(BJ)": [9.0, 10.3, 11.2], "ωB97M-V": [9.7, 10.9, 11.7], "spread": [2.5, 2.0, 1.7]}}}, "reactions": "None was found, of the sorts that are searched."}}, "inhibitor_layers": {"Ru(0001)": {"form": "a layer of C₄H₄S from thiophene, held by S–Ru and C–Ru bonds (thiophene → C₄H₄S*)", "molecules_in_the_cell": 4, "molecules_per_nm2": 2.5, "height_Å": 2.9, "bonds_to_the_face": {"C–Ru": {"for_each_molecule": 5.2, "mean_Å": 2.15}, "S–Ru": {"for_each_molecule": 2.2, "mean_Å": 2.39}}, "share_of_the_face_hidden_from_above": 0.8, "widest_opening_from_above_Å": 3.0, "widest_opening_with_one_missing_Å": 3.6, "energy_of_adding_the_first_eV": {"r²SCAN+rVV10": -4.26, "rev-vdW-DF2": -3.84, "optB88-vdW": -3.59, "spread": "0.67 eV (16%)"}, "notes_on_the_results": {"doubts": ["With one more molecule, other bonds changed as DFT relaxed it, so a denser layer of further products may form."]}}, "SiOCH": {"no_layer": "No layer was built, since by r²SCAN+rVV10 the whole molecule leaves within a second even at 100 °C, and no reaction that was found would leave a lasting product within an hour at 1 kPa and up to 400 °C."}}, "precursor_on_a_full_layer": {"Ru(0001)": {"cell": "1.57 nm², with 136 atoms in the slab and its layer, 2×2 k-points and a cutoff of 540 eV", "whole_molecule": {"held_by": "no bond or hydrogen bond, going by distances", "shortest_distances_Å": {"its H to the face's Ru": 2.73}, "height_of_its_Ru_above_the_undisturbed_layer's_highest_heavy_atom_Å": 2.8, "bader_charge_of_the_bound_molecule_e": -0.05, "binding_energy_eV": {"r²SCAN+rVV10": -0.86, "rev-vdW-DF2": -0.7, "optB88-vdW": -0.9, "spread": "0.20 eV (23%)"}, "vibrations": "estimated", "desorption": {"log10_prefactor_per_second_at_250_C": 17.6, "log10_rate_constant_per_second": {"r²SCAN+rVV10": [8.6, 10.4, 11.5], "rev-vdW-DF2": [10.6, 11.9, 12.8], "optB88-vdW": [8.2, 10.0, 11.2], "spread": [2.4, 1.9, 1.6]}}}, "fastest_reaction_by_r²SCAN+rVV10_at_250_C": {"equation": "Ru(tmm)(CO)₃ → Ru(tmm)(CO)₂* + CO*", "doubts": ["Some of these results are doubtful; see the notes after them."], "sort": "scission of its Ru–CO bond", "lengths_at_its_top_Å": {"Ru–C, parting": 2.58}, "reaction_energy_eV": {"r²SCAN+rVV10": -1.64, "rev-vdW-DF2": -1.35, "optB88-vdW": -1.5, "spread": "0.29 eV (18%)"}, "vibrations": "estimated", "log10_prefactor_per_second_at_250_C": 12.1, "notes_on_the_results": {"doubts": ["Its saddle wasn't followed down to the reactants and the products."]}}, "other_reactions": [{"equation": "Ru(tmm)(CO)₃ → C₇H₅O₃Ru* + H*, by C–H scission", "r²SCAN+rVV10": {"reaction_energy_eV": -0.14}}, {"equation": "[C₄H₄S]* + Ru(tmm)(CO)₃ → [C₄H₄S]Ru(tmm)(CO)₂* + CO, where the inhibitor's group is in square brackets"}]}}, "comparison": {"about": "These are calculated steps on ideal slabs, and no forecast of whether or where a film grows, even where the methods agree. A rule that we built on such steps called 22 of 50 published cases of selective deposition rightly (44%), where always saying “no selectivity” gets 25. What follows comes from the same states as the rates above. The precursor's uptake is how often an empty site gains it for at least a second. Where the bound molecule stays that long, every collision is assumed to count, less any that a calculated saddle before that state turns back. Otherwise it's the collisions times the chance of its likeliest reaction that leaves its central atom there. It has a range where a product can fall back or carry that atom off, or where the whole molecule, if it ignored its neighbours, would fill most sites but leaves within a second, as the further step that uses that state up takes a second or no time. Where r²SCAN+rVV10 has a by-product leave within that second, its calculated exit is the further step, and gives no range. By our own criterion the inhibitor stays where a lone molecule takes the layer's form within 100 s at 100 Pa, and then can't return to the gas within a second. A form that loses an H to a metal, or an acidic one to a bare metallic nitride's N or a metal's adsorbed O (whose hop to the metal is assumed), stays instead unless it's over 0.2 eV uphill in free energy, with that H adsorbed or gone as H₂ at 0.1 Pa, and always where we lack the H's energy. The layer is then taken to be complete, unless heat removes one of its molecules, or takes one over the top of a scission on a metal (other than a β hydrogen's), within a second, which may only thin it, and the precursor then has no rate. Nor has it where a form that wouldn't last crosses such a top, or loses one of two fragments other than H, sooner than it returns to the gas. Otherwise, where no form stays the surface is taken to be clean, though a few molecules may still break there, and where only another form does, whose layer wasn't calculated, the precursor has no rate. A layer is full by our own cut-off on what a further molecule gains, and a missing molecule's site is as it was before the inhibitor came. Further bonds, cross-links and reactions of a molecule's leftover ligands are left out, and only a few sorts of loss were searched. A form that has given off a by-product is assumed not to return, though on a hydroxylated oxide it might, by taking a neighbouring OH's proton.", "the_inhibitor's_fate": {"Ru(0001)": {"note": "These leave out its decomposition, which has no calculated rate.", "r²SCAN+rVV10": ["stays unless it decomposes", "stays unless it decomposes", "stays unless it decomposes"], "rev-vdW-DF2": ["stays unless it decomposes", "stays unless it decomposes", "stays unless it decomposes"], "optB88-vdW": ["stays unless it decomposes", "stays unless it decomposes", "stays unless it decomposes, but may thin as its last molecule goes back"]}, "SiOCH": {"r²SCAN+rVV10": ["doesn't stay", "doesn't stay", "doesn't stay"], "rev-vdW-DF2": ["doesn't stay", "doesn't stay", "doesn't stay"], "optB88-vdW": ["doesn't stay", "doesn't stay", "doesn't stay"], "HSE06-D3(BJ)": ["doesn't stay", "doesn't stay", "doesn't stay"], "ωB97M-V": ["doesn't stay", "doesn't stay", "doesn't stay"]}}, "log10_of_the_precursor's_uptake_on_Ru(0001)_over_that_on_SiOCH": {"without the inhibitor": {"r²SCAN+rVV10": [11.0, 10.3, "8.9 to 11.4"], "rev-vdW-DF2": [11.2, "9.9 to 11.8", "9.0 to 12.7"], "optB88-vdW": [8.2, "7.5 to 8.8", "7.0 to 10.2"], "spread": [3.0, 3.0, 2.5]}}, "at_250_C": {"the inhibitor": "By r²SCAN+rVV10, on Ru(0001) the inhibitor stays unless it decomposes, and on SiOCH it doesn't stay. On Ru(0001) no rate is given for the layer's loss by heat or H₂. The film's own surface is like Ru(0001), so in this model further doses of the inhibitor would fare on the film as they do there.", "without the inhibitor": "By r²SCAN+rVV10, on Ru(0001) the precursor binds by 4.2 eV and stays, and is assumed to be taken up at every collision, which is an upper limit, as any barrier on its way in is left out. On Ru(0001) its bound state already has a bond far longer than in the gas, and so is partly reacted. On SiOCH the precursor is taken up by reacting (O–H* + Ru(tmm)(CO)₃ → O–Ru(CO)₃(tmm·H)*), at about 10^-6 s⁻¹. On SiOCH that reaction may have an easier way than the one that is given, so the rate may be too low. Its calculated uptake is at least tenfold faster on Ru(0001) by all 3 methods."}}, "run_times": {"about": "Measured hours of all the calculations that this pair draws on, most of which other records share. A card is a GPU.", "programs": ["dft", "dft", "PET-MAD-S 1.6.0", "simple-dftd3 1.7"], "r²SCAN+rVV10": {"core_hours": 991.12}, "rev-vdW-DF2": {"core_hours": 179.24}, "optB88-vdW": {"core_hours": 164.57}, "HSE06-D3(BJ)": {"core_hours": 3.45, "card_hours": 0.05}, "ωB97M-V": {"core_hours": 9.17, "card_hours": 0.1}, "searches, and other runs": {"core_hours": 305.56, "card_hours": 0.16}}}